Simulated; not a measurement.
{"subject": "a clean grain boundary", "material": "Cu (fcc)", "boundary": "Σ73 (981)[-111] symmetric tilt boundary", "method": "Plane-wave PAW DFT in our DFT code, at 0 K, without vibrations or spin–orbit coupling. The cell is a periodic bicrystal of 156 atoms, with two equivalent boundaries about 12 Å apart. r²SCAN relaxed its atoms (to 0.01 eV/Å, from a shaken start in place of the program's test for saddles) and its third vector, with the other two held at r²SCAN's bulk lattice. The boundary's energy is the bicrystal's excess over the perfect crystal, on the same k-points in the plane. The work of separation is the energy to part one boundary into two faces in the same repeat, so it has no plastic work and no larger reconstruction. The faces are as the cut leaves them, and may keep part of the boundary. r²SCAN relaxed the faces on a coarser mesh, and their energy is on the bicrystal's. The values in PBEsol and RPBE are single points on r²SCAN's structures, scaled evenly to each method's own bulk volume. The bicrystal's mesh has 48 k-points, a Gaussian smearing of 0.15 eV is extrapolated to none, and the smooth cutoff's middle is 450 eV in r²SCAN, 450 eV in PBEsol and 450 eV in RPBE. The search for lower electronic states was on for these energies.", "search": "Potentials only proposed the structures. 8,282 trials, many with annealing, varied the grains' slide and the boundary's number of atoms, in one coincidence cell alone. Most ran on the learned potential NEP89, and the learned potential PET-MAD ranked the best. The first two searches, which were independent, did not end on the same energy. r²SCAN relaxed 4 candidates, and this is the lowest that ended soundly, or the simplest within 0.003 J/m² plus 0.7% of it. The cut is the weakest that the potential found among 139 flat and wavy ones, with the two weakest compared in r²SCAN.", "lab_check": "This sort missed its lab check, of clean boundaries in metals. The median of three of our higher-energy boundaries stood for a polycrystal. The energies were measured hot, and ours are at 0 K. Works of separation are unchecked.", "our_tests": "These are of samples from all our crystals. Of 62 boundaries searched again, about three times as long and from other seeds, 4 fell by 3 to 5% in energy and no other by over 1%. In 30, grains 1.7 times as thick changed the energy by 1.3% on average (at most 6.5%), and the excess volume by 0.03 Å (10% of its mean). Relaxing 13 again, with no symmetry and the program's own tolerances and test for saddles, left 12 within 0.5%, while one grain of the other transformed. On six, VASP's r²SCAN was within 3% of our DFT code's in the work of separation, and in the energy within 4%, or 0.003 J/m² for a twin of 0.02.", "doubts": ["Some of these results are doubtful; see the notes after them."], "geometry": {"relation": "The upper grain is the lower one turned by 180° about the boundary's normal.", "disorientation_deg": 11.6, "lower_grain's_directions": {"x": "[-111]", "y": "[7 -10 17]"}, "r²SCAN_lattice_constants_A": [3.576, 3.576, 3.576], "in_series": ["symmetric tilt about [-111], at 11.6° (the tilt angle, which is 0° on (110))"]}, "boundary_energy_J_m2": {"r²SCAN": 0.607, "PBEsol": 0.63, "RPBE": 0.496}, "work_of_separation_J_m2": {"r²SCAN": 3.22, "PBEsol": 3.39, "RPBE": 2.29}, "agreement": "The methods agree on the sign of the boundary's energy, and span 22% of r²SCAN's value. The methods agree on the sign of the work of separation, and span 34% of r²SCAN's value.", "r²SCAN_form": {"about": "A bond joins atoms within 3.05 Å. An atom is disturbed if its nearest shells, of twelve or more atoms, lie, as a root mean square, over a tenth of the shortest bond from their places in either grain. A hole's radius is the distance from its middle to the nearest nucleus. Counts are for one boundary.", "excess_volume_A3_per_A2": 0.16, "repeat_in_coincidence_cells": 1, "repeat's_area_A2": 77.2, "the_boundary's_plane_is": "no mirror or glide plane", "disturbed_atoms_per_nm2": 31.1, "net_bonds_missing_per_nm2": 3.9, "bonds_cut_in_separation_per_nm2": 66.0, "shortest_distances_A": {"bicrystal": {"Cu–Cu": 2.29}, "bulk": {"Cu–Cu": 2.53}}, "roomiest_hole's_radius_A": {"bicrystal": 1.93, "bulk": 1.79}}, "r²SCAN_sites": {"about": "The 12 most disturbed of the boundary's unlike sites, and then the bulk's.", "columns": ["element", "height_over_the_boundary_A", "in_each_repeat", "bonds", "shortest_bond_A", "mean_bond_A", "voronoi_volume_A3", "bader_charge_e"], "rows": [["Cu", -0.53, 1, 11, 2.29, 2.51, 11.5, -0.04], ["Cu", -0.62, 1, 11, 2.46, 2.6, 13.1, 0.05], ["Cu", 1.75, 1, 11, 2.29, 2.52, 11.6, -0.03], ["Cu", 0.64, 1, 12, 2.36, 2.52, 11.2, -0.02], ["Cu", -1.73, 1, 12, 2.35, 2.53, 11.2, -0.02], ["Cu", -0.56, 1, 11, 2.41, 2.49, 11.4, -0.02], ["Cu", 2.13, 1, 12, 2.46, 2.63, 12.8, 0.04], ["Cu", 0.74, 1, 12, 2.44, 2.58, 12.1, 0.02], ["Cu", -2.81, 1, 11, 2.29, 2.53, 11.7, -0.02], ["Cu", -1.97, 1, 12, 2.44, 2.58, 12.1, 0.02], ["Cu", 1.86, 1, 11, 2.4, 2.49, 11.4, -0.02], ["Cu", -0.62, 1, 11, 2.42, 2.55, 12.2, 0.0], ["Cu", "bulk", null, 12, 2.53, 2.53, 11.4, 0.0]]}, "r²SCAN_other_forms": [{"repeat_in_coincidence_cells": 1, "boundary_energy_J_m2": 0.64, "excess_volume_A3_per_A2": 0.21}, {"repeat_in_coincidence_cells": 1, "boundary_energy_J_m2": 0.641, "excess_volume_A3_per_A2": 0.2}], "r²SCAN_structure": {"about": "The relaxed bicrystal, in Cartesian Å. One boundary lies at z = 11.70, and the other at about 0.", "cell": [[6.193, 0.0, 0.0], [-2.064, 12.472, 0.0], [0.0, 0.0, 23.402]], "atoms": ["Cu -0.66 6.51 0.64", "Cu 3.41 8.01 0.67", "Cu 1.26 9.47 0.69", "Cu -0.89 10.90 0.70", "Cu 3.16 12.32 0.71", "Cu 3.10 1.29 0.72", "Cu 0.97 2.73 0.73", "Cu 5.03 4.13 0.74", "Cu 3.35 5.76 1.75", "Cu 1.34 7.27 1.86", "Cu -0.77 8.72 1.95", "Cu 3.28 10.14 1.98", "Cu 1.13 11.59 1.99", "Cu 1.06 0.55 2.02", "Cu 5.12 1.97 2.04", "Cu 2.99 3.39 2.11", "Cu 0.95 4.86 2.13", "Cu -0.79 6.46 2.99", "Cu 3.35 7.93 3.18", "Cu 1.23 9.40 3.23", "Cu -0.91 10.82 3.28", "Cu 3.14 12.24 3.30", "Cu 3.07 1.20 3.34", "Cu 0.94 2.65 3.38", "Cu 5.03 4.08 3.43", "Cu 3.13 5.61 4.03", "Cu 1.22 7.15 4.25", "Cu -0.83 8.60 4.49", "Cu 3.24 10.03 4.55", "Cu 1.10 11.47 4.58", "Cu 1.02 0.43 4.62", "Cu 5.09 1.86 4.65", "Cu 2.96 3.27 4.74", "Cu 0.90 4.76 4.81", "Cu -1.00 6.28 5.31", "Cu 3.26 7.78 5.72", "Cu 1.18 9.26 5.78", "Cu -0.95 10.67 5.87", "Cu 3.11 12.10 5.90", "Cu 3.04 1.06 5.94", "Cu 0.90 2.50 5.98", "Cu 4.99 3.93 6.04", "Cu 2.96 5.39 6.35", "Cu 1.07 6.95 6.60", "Cu -0.89 8.43 7.07", "Cu 3.20 9.87 7.14", "Cu 1.07 11.32 7.18", "Cu 1.00 0.28 7.22", "Cu 5.05 1.70 7.24", "Cu 2.91 3.12 7.31", "Cu 0.81 4.59 7.37", "Cu 5.00 6.06 7.63", "Cu 3.19 7.64 8.34", "Cu 1.14 9.11 8.38", "Cu -0.98 10.53 8.47", "Cu 3.08 11.96 8.50", "Cu 3.01 0.92 8.53", "Cu 0.86 2.36 8.55", "Cu 4.92 3.79 8.60", "Cu 2.83 5.23 8.73", "Cu 0.86 6.75 8.89", "Cu -0.91 8.35 9.73", "Cu 3.17 9.76 9.76", "Cu 1.04 11.20 9.79", "Cu 0.97 0.17 9.81", "Cu 5.03 1.59 9.83", "Cu 2.87 3.02 9.86", "Cu 0.73 4.48 9.88", "Cu 4.82 5.96 9.97", "Cu 3.18 7.60 11.08", "Cu 1.13 9.07 11.08", "Cu -1.01 10.47 11.10", "Cu 3.06 11.89 11.11", "Cu 2.99 0.85 11.11", "Cu 0.84 2.30 11.12", "Cu 4.88 3.74 11.12", "Cu 2.74 5.19 11.14", "Cu 0.70 6.69 11.17", "Cu 4.78 5.96 12.34", "Cu 0.72 4.46 12.38", "Cu 2.87 3.00 12.39", "Cu 5.02 1.58 12.40", "Cu 0.96 0.15 12.41", "Cu 1.03 11.18 12.42", "Cu 3.16 9.74 12.43", "Cu -0.91 8.34 12.45", "Cu 0.78 6.71 13.45", "Cu 2.78 5.20 13.56", "Cu 4.90 3.76 13.65", "Cu 0.85 2.33 13.68", "Cu 3.00 0.88 13.69", "Cu 3.07 11.92 13.72", "Cu -0.99 10.50 13.74", "Cu 1.13 9.09 13.81", "Cu 3.18 7.61 13.83", "Cu 4.92 6.01 14.69", "Cu 0.78 4.54 14.88", "Cu 2.90 3.07 14.93", "Cu 5.04 1.65 14.98", "Cu 0.99 0.23 15.00", "Cu 1.06 11.27 15.04", "Cu 3.19 9.82 15.08", "Cu -0.90 8.39 15.14", "Cu 1.00 6.87 15.73", "Cu 2.91 5.32 15.95", "Cu 4.96 3.87 16.19", "Cu 0.89 2.45 16.25", "Cu 3.03 1.00 16.28", "Cu 3.10 12.04 16.32", "Cu -0.96 10.62 16.35", "Cu 1.17 9.20 16.44", "Cu 3.23 7.72 16.51", "Cu 5.12 6.19 17.01", "Cu 0.87 4.70 17.42", "Cu 2.94 3.21 17.49", "Cu 5.07 1.80 17.57", "Cu 1.01 0.37 17.60", "Cu 1.09 11.41 17.64", "Cu 3.23 9.97 17.68", "Cu -0.86 8.54 17.74", "Cu 1.17 7.08 18.05", "Cu 3.06 5.52 18.30", "Cu 5.02 4.04 18.77", "Cu 0.93 2.60 18.84", "Cu 3.06 1.15 18.88", "Cu 3.13 12.19 18.92", "Cu -0.92 10.77 18.94", "Cu 1.22 9.36 19.01", "Cu 3.32 7.88 19.07", "Cu -0.87 6.41 19.33", "Cu 0.94 4.83 20.04", "Cu 2.99 3.36 20.08", "Cu 5.11 1.94 20.17", "Cu 1.04 0.51 20.20", "Cu 1.12 11.55 20.23", "Cu 3.27 10.11 20.25", "Cu -0.79 8.69 20.30", "Cu 1.30 7.24 20.43", "Cu 3.27 5.72 20.59", "Cu 5.04 4.12 21.43", "Cu 0.96 2.72 21.46", "Cu 3.09 1.27 21.49", "Cu 3.16 12.30 21.51", "Cu -0.90 10.88 21.53", "Cu 1.25 9.46 21.56", "Cu 3.40 7.99 21.58", "Cu -0.69 6.51 21.67", "Cu 0.95 4.87 22.78", "Cu 3.00 3.40 22.78", "Cu 5.14 2.00 22.80", "Cu 1.07 0.58 22.81", "Cu 1.13 11.62 22.81", "Cu 3.29 10.17 22.82", "Cu -0.75 8.74 22.83", "Cu 1.38 7.29 22.84", "Cu 3.43 5.78 22.87"]}, "notes_on_the_results": {"doubts": ["Few or none of the search's random starts led straight to this form, so a lower one may well exist.", "With all its atoms free, the cleaved cell's thin grains or its second boundary changed, and r²SCAN's work of separation was 2.52 J/m². So the half of it around that boundary was held, which can leave the work a few per cent high.", "On the final mesh the cleaved cell has a force of 0.9 eV/Å left, counting its held atoms.", "The grains are distorted even in their middles (an atom's neighbours lie up to 0.31 Å from their places), so the two boundaries interact. ", "Its other forms may differ from it only in their grains' thickness."]}, "run_times": ["search for the boundary's low forms, on the learned potential NEP89 (in LAMMPS) and the learned potential PET-MAD, 4 runs: 716 to 2,131 s each on 16 vCPUs (AMD EPYC).", "r²SCAN relaxation of the bulk, in our DFT code (1 atoms): 13 s on 16 vCPUs (AMD EPYC).", "r²SCAN relaxation of one form of the boundary, with single points of it and of the perfect crystal, in our DFT code, 4 runs (156 to 160 atoms): 319 to 690 s each on 32 vCPUs (AMD EPYC).", "r²SCAN single points of the bicrystal and the perfect crystal, in our DFT code, 3 runs (156 to 160 atoms): 1,060 to 2,220 s each on 32 vCPUs (AMD EPYC).", "search for the weakest cut, on the learned potential PET-MAD, 2 runs (156 atoms): 164 to 188 s each on 16 vCPUs (AMD EPYC).", "r²SCAN relaxation and single point of the cleaved cell, in our DFT code, 4 runs (156 atoms): 788 to 1,789 s each on 32 vCPUs (AMD EPYC, Intel Xeon).", "PBEsol relaxation of the bulk, in our DFT code (1 atoms): 12 s on 16 vCPUs (AMD EPYC).", "PBEsol single points of the bicrystal and the perfect crystal, in our DFT code (156 atoms): 899 s on 32 vCPUs (AMD EPYC).", "PBEsol single point of the cleaved cell, in our DFT code (156 atoms): 1,036 s on 32 vCPUs (AMD EPYC).", "RPBE relaxation of the bulk, in our DFT code (1 atoms): 13 s on 16 vCPUs (AMD EPYC).", "RPBE single points of the bicrystal and the perfect crystal, in our DFT code (156 atoms): 640 s on 32 vCPUs (AMD EPYC).", "RPBE single point of the cleaved cell, in our DFT code (156 atoms): 634 s on 32 vCPUs (AMD EPYC)."]}